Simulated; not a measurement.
{"material": "Cmcm BaPd(010) on Fd-3m NdPt₂(110)", "family": "joints between two conductors", "design": {"substrate": "NdPt2", "film": "BaPd", "fit": 1}, "method": "One abrupt interface between two stoichiometric slabs in vacuum, at 0 K, with the film strained to the substrate. Indices are on the axes of each space group's standard setting. Each crystal was relaxed beforehand in r²SCAN+rVV10 in VASP. The learned potential PET-MAD ranked its faces and endings, and with D3 chose the arrangement, and but for magnetic metals and some other magnets set the film's thinning and inner displacements and each slab's far face, which DFT holds as they are. r²SCAN+rVV10 in our DFT code (PAW, 480 eV, dipole correction) relaxed up to 6 Å on each side of the interface, and the same atoms of each slab alone, for up to three pairs of endings. The values are those of the pair with the highest work of separation less the cost of its two cuts, which is the potential's less what the bare slabs gain in DFT.", "check_against_measurements": {"summary": "The works were compared with published values for 30 pairs. The 6 pairs of solid elements, whose values rest on estimated surface energies, were 0.27 J/m² off (root mean square), but the 24 of a metal on a carbide, nitride or boride, mostly measured as liquid drops and then raised by 28% (the median by which the solid metals' calculated surface energies exceed their liquids' measured surface tensions), were 1.3 J/m² too high on average, and their differences hardly beat predicting none (1.15 against 1.26 J/m²). The work functions of 41 faces, nearly all of elements, were 0.31 eV off, and 0.11 eV too low on average. Works between other compounds, and the distance, are unchecked. About a fifth of the library was added after this comparison: most of its magnets, ordered alloys and semimetals, every crystal of over 24 atoms, and those with Pr, Nd or a noble gas.", "properties": {"work of separation": {"bar": "missed, with an error in a change of 1.18 J/m², against a bar of 0.45 and 1.44 for predicting no change", "least_change_taken_as_resolved": "1.45 J/m²"}, "contact potential": {"bar": "missed, with an error in a change of 0.41 eV, against a bar of 0.30 and 0.82 for predicting no change", "least_change_taken_as_resolved": "0.45 eV"}}}, "warnings": ["The 4f electrons of Nd are held in the core, as for a trivalent atom, by pslibrary's PAW files with an added f projector that was set by agreement with VASP.", "Nothing tests how far the two crystals would react in time, or whether this interface could be grown. Other faces, endings or oxygen contents can give very different values."], "caution": "Some of these results are doubtful; see the notes after them.", "substrate": {"formula": "NdPt2", "space_group": "Fd-3m", "lattice_lengths_A": [7.74, 7.74, 7.74], "face": "(110)", "cells_in_the_ending": 1, "outer_planes_before_relaxing": "Pt₂, Nd₂Pt₂ at 1.4 Å, Pt₂ at 2.7 Å", "on_the_relaxed_bare_face": "each element's outermost atom lies at a depth of 0.0 Å for Nd and 0.3 Å for Pt", "bare_work_function_eV": 3.58}, "film": {"formula": "BaPd", "space_group": "Cmcm", "lattice_lengths_A": [4.395, 11.812, 4.611], "face": "(010)", "cells_in_the_ending": 1, "outer_planes_before_relaxing": "Ba, Pd at 0.8 Å, Pd at 2.5 Å", "on_the_relaxed_bare_face": "each element's outermost atom lies at a depth of 0.0 Å for Ba and 1.0 Å for Pd", "note": "The lattice lengths are the unstrained crystal's, and the bare levels the strained film's.", "bare_work_function_eV": 2.17}, "fit": "6 cells of BaPd(010) on 3 of NdPt₂(110), with [001] along [1-1-2], in 127.1 Å² and 138 atoms; the film is strained by +2.8% and +1.7% in the plane and −3.0% along its normal", "values": {"work_of_separation_J_per_m2": 1.85, "shortest_distance_across_A": 2.7, "contact_potential_eV": -1.41}, "standard_errors": {}, "definitions": {"work_of_separation_J_per_m2": "The energy to part the interface into two relaxed slabs, with the film still strained.", "shortest_distance_across_A": "The shortest distance between an atom of the substrate and one of the film.", "contact_potential_eV": "The film's work function less the substrate's, on the bare faces that join."}, "search": ["the learned potential PET-MAD, with D3's dispersion, relaxed 30 placings of 3 pairs of endings, and has a work of separation of 1.75 J/m² for this one", "NdPt₂ ends, before relaxing and in one cell of its face, in Pt₂, Nd₂Pt₂ at 1.4 Å, Pt₂ at 2.7 Å", "BaPd ends, before relaxing and in one cell of its face, in Ba, Pd at 0.8 Å, Pd at 2.5 Å", "the potential has no spin, and was given La in place of Nd"], "other_endings": ["in the same DFT with NdPt₂ ending in Pt, Nd₂Pt₂ at 1.4 Å, Pt₂ at 2.7 Å (the cut goes through a plane of Pt₂, and leaves it partly filled, with Pt), which ranks 0.30 J/m² behind: contact potential −1.80 eV and work of separation 1.42 J/m², with a bare work function of 3.97 eV for NdPt₂ and Pd–Pt nearest across (its joined cell's furthest atom, of Pt, moved 2.12 Å; less sure, for a rearranged joined cell, the start of a reaction or of mixing and a slab that may have changed form)", "in the same DFT with NdPt₂ ending in Nd₂Pt₂, Pt₂ at 1.4 Å, Nd₂Pt₂ at 2.7 Å, which ranks 0.48 J/m² behind: contact potential −0.90 eV and work of separation 1.40 J/m², with a bare work function of 3.07 eV for NdPt₂ and Pd–Nd nearest across (its joined cell's furthest atom, of Pd, moved 1.30 Å; less sure, for a rearranged joined cell)"], "bonding": "shortest distance across 2.70 Å (Pd–Pt, the film's atom first); contacts within 1.17 times their covalent radii and 0.7 Å of both atoms' shortest: Pd–Pt 8.7 per nm² at 2.70–3.11 Å, Ba–Pt 15.0 per nm² at 3.15–3.83 Å, Pd–Nd 1.6 per nm² at 3.21 Å, Ba–Nd 4.7 per nm² at 3.39–3.69 Å", "structure": {"cell_A": [[5.473, 7.74, 0.0], [-10.946, 7.74, 0.0], [0.0, 0.0, 38.4]], "symbols": "Nd Nd Pt Pt Pt Pt Nd Nd Pt Pt Pt Pt Nd Nd Pt Pt Pt Pt Nd Nd Pt Pt Pt Pt Nd Nd Pt Pt Pt Pt Nd Nd Pt Pt Pt Pt Nd Nd Pt Pt Pt Pt Nd Nd Pt Pt Pt Pt Nd Nd Pt Pt Pt Pt Nd Nd Pt Pt Pt Pt Nd Nd Pt Pt Pt Pt Nd Nd Pt Pt Pt Pt Nd Nd Pt Pt Pt Pt Nd Nd Pt Pt Pt Pt Nd Nd Pt Pt Pt Pt Ba Pd Pd Ba Ba Pd Pd Ba Ba Pd Pd Ba Ba Pd Pd Ba Ba Pd Pd Ba Ba Pd Pd Ba Ba Pd Pd Ba Ba Pd Pd Ba Ba Pd Pd Ba Ba Pd Pd Ba Ba Pd Pd Ba Ba Pd Pd Ba", "substrate_atoms": 90, "positions_from_the_learned_potential_A": [[-5.47, 13.77, 7.64], [-2.74, 11.4, 7.65], [-1.36, 8.71, 8.19], [-4.1, 8.71, 8.19], [-8.21, 6.48, 8.84], [-5.47, 10.94, 8.84], [-2.73, 9.74, 10.65], [-5.47, 7.67, 10.65], [-4.1, 12.57, 10.52], [-6.83, 4.84, 10.51], [-5.47, 10.66, 11.94], [-8.21, 6.75, 11.95], [-5.47, 13.54, 13.34], [-2.74, 11.61, 13.34], [-1.37, 8.71, 13.34], [-4.1, 8.71, 13.34], [-8.21, 6.77, 14.71], [-5.47, 10.64, 14.71], [-2.74, 9.79, 16.18], [-5.47, 7.78, 16.06], [-4.1, 12.58, 16.16], [-6.84, 4.85, 16.11], [-5.51, 10.69, 17.53], [-8.17, 6.72, 17.54], [-5.47, 13.64, 19.22], [-2.72, 11.54, 19.21], [-1.36, 8.59, 18.82], [-4.1, 8.7, 18.7], [-8.16, 6.66, 20.32], [-5.49, 10.75, 20.3], [0.0, 6.03, 7.64], [-8.21, 11.4, 7.65], [-6.84, 8.71, 8.19], [-9.58, 8.71, 8.19], [2.74, 6.48, 8.84], [0.0, 3.2, 8.84], [-8.2, 9.74, 10.65], [-5.47, 15.4, 10.65], [1.38, 4.83, 10.52], [-6.83, 12.58, 10.51], [0.0, 2.92, 11.94], [2.74, 6.75, 11.95], [0.0, 5.8, 13.34], [-8.21, 11.61, 13.34], [-6.84, 8.71, 13.34], [-9.58, 8.71, 13.34], [2.74, 6.77, 14.71], [-0.0, 2.9, 14.71], [-8.23, 9.65, 16.07], [-5.47, 15.37, 16.18], [1.38, 4.85, 16.1], [-6.84, 12.57, 16.11], [-0.0, 2.94, 17.44], [2.78, 6.74, 17.53], [0.06, 5.83, 18.82], [-8.19, 11.46, 18.86], [-6.84, 8.71, 18.96], [-9.58, 8.72, 18.69], [2.9, 6.81, 20.27], [0.08, 3.3, 20.16], [-5.47, 6.03, 7.64], [-2.74, 3.66, 7.65], [-1.36, 0.97, 8.19], [1.37, 8.71, 8.19], [-2.73, 6.48, 8.84], [0.0, 10.94, 8.84], [-2.73, 2.0, 10.65], [0.01, 7.67, 10.65], [-4.1, 4.83, 10.52], [-1.36, 4.84, 10.51], [0.0, 10.66, 11.94], [-2.73, 6.75, 11.95], [-5.47, 5.8, 13.34], [-2.74, 3.87, 13.34], [4.1, 8.71, 13.34], [1.37, 8.71, 13.34], [-2.74, 6.77, 14.71], [-0.0, 10.64, 14.71], [2.75, 9.66, 16.09], [-0.02, 7.75, 16.09], [-4.11, 4.82, 16.1], [-1.37, 4.84, 16.07], [-0.04, 10.67, 17.53], [-2.74, 6.73, 17.45], [-5.5, 5.96, 18.84], [-2.81, 3.85, 18.82], [-1.38, 1.09, 18.81], [1.37, 8.7, 18.81], [-2.8, 6.38, 20.17], [-0.13, 10.6, 20.27], [0.5, 3.57, 30.76], [-7.25, 11.96, 29.75], [-8.62, 10.02, 28.36], [1.87, 5.5, 27.52], [-8.55, 9.87, 24.93], [1.77, 5.55, 24.48], [0.33, 3.7, 22.84], [0.08, 7.05, 21.97], [3.24, 7.44, 30.76], [-9.98, 8.09, 29.75], [-5.88, 13.89, 28.36], [-0.87, 1.63, 27.52], [-5.7, 13.83, 24.85], [-0.87, 1.63, 24.4], [3.24, 7.42, 22.9], [-2.73, 2.7, 21.99], [-3.14, 6.15, 30.76], [0.05, 6.8, 29.75], [-1.32, 4.86, 28.36], [-1.78, 8.08, 27.52], [-1.32, 4.86, 25.16], [-1.77, 8.1, 24.41], [-2.97, 6.04, 22.87], [-3.34, 9.01, 21.78], [-0.41, 10.02, 30.76], [-2.69, 2.93, 29.75], [1.41, 8.73, 28.36], [-4.52, 4.21, 27.52], [1.41, 8.72, 25.22], [-4.42, 4.17, 24.49], [-0.42, 10.06, 22.92], [-5.89, 5.42, 22.15], [-6.79, 8.73, 30.76], [-3.6, 9.38, 29.75], [-4.97, 7.44, 28.36], [-5.43, 10.66, 27.52], [-5.04, 7.58, 24.94], [-5.43, 10.59, 23.48], [-6.81, 8.71, 21.89], [-7.68, 12.05, 22.17], [-4.06, 12.6, 30.76], [-6.34, 5.51, 29.75], [-2.23, 11.31, 28.36], [-8.17, 6.79, 27.52], [-2.42, 11.38, 24.84], [-8.21, 6.8, 23.45], [-4.09, 12.57, 21.91], [-10.26, 8.45, 21.78]], "relaxed_positions_A": [[-5.47, 13.77, 7.64], [-2.74, 11.4, 7.65], [-1.36, 8.71, 8.19], [-4.1, 8.71, 8.19], [-8.21, 6.48, 8.84], [-5.47, 10.94, 8.84], [-2.73, 9.74, 10.65], [-5.47, 7.67, 10.65], [-4.1, 12.57, 10.52], [-6.83, 4.84, 10.51], [-5.47, 10.66, 11.94], [-8.21, 6.75, 11.95], [-5.47, 13.54, 13.34], [-2.74, 11.61, 13.34], [-1.37, 8.71, 13.34], [-4.1, 8.71, 13.34], [-8.21, 6.77, 14.71], [-5.47, 10.64, 14.71], [-2.73, 9.74, 16.11], [-5.47, 7.79, 16.01], [-4.1, 12.58, 16.08], [-6.84, 4.84, 16.06], [-5.49, 10.69, 17.48], [-8.19, 6.73, 17.48], [-5.46, 13.6, 19.04], [-2.73, 11.56, 19.03], [-1.35, 8.61, 18.73], [-4.1, 8.69, 18.64], [-8.16, 6.67, 20.21], [-5.5, 10.74, 20.21], [0.0, 6.03, 7.64], [-8.21, 11.4, 7.65], [-6.84, 8.71, 8.19], [-9.58, 8.71, 8.19], [2.74, 6.48, 8.84], [0.0, 3.2, 8.84], [-8.2, 9.74, 10.65], [-5.47, 15.4, 10.65], [1.38, 4.83, 10.52], [-6.83, 12.58, 10.51], [0.0, 2.92, 11.94], [2.74, 6.75, 11.95], [0.0, 5.8, 13.34], [-8.21, 11.61, 13.34], [-6.84, 8.71, 13.34], [-9.58, 8.71, 13.34], [2.74, 6.77, 14.71], [0.0, 2.9, 14.71], [-8.21, 9.63, 16.01], [-5.47, 15.42, 16.11], [1.38, 4.85, 16.05], [-6.83, 12.58, 16.06], [0.0, 2.95, 17.42], [2.77, 6.73, 17.5], [0.05, 5.82, 18.69], [-8.19, 11.49, 18.71], [-6.84, 8.71, 18.84], [-9.57, 8.73, 18.64], [2.92, 6.81, 20.19], [0.08, 3.31, 20.1], [-5.47, 6.03, 7.64], [-2.74, 3.66, 7.65], [-1.36, 0.97, 8.19], [1.37, 8.71, 8.19], [-2.73, 6.48, 8.84], [0.0, 10.94, 8.84], [-2.73, 2.0, 10.65], [0.01, 7.67, 10.65], [-4.1, 4.83, 10.52], [-1.36, 4.84, 10.51], [0.0, 10.66, 11.94], [-2.73, 6.75, 11.95], [-5.47, 5.8, 13.34], [-2.74, 3.87, 13.34], [4.1, 8.71, 13.34], [1.37, 8.71, 13.34], [-2.74, 6.77, 14.71], [0.0, 10.64, 14.71], [2.75, 9.64, 16.03], [-0.01, 7.77, 16.03], [-4.11, 4.83, 16.05], [-1.37, 4.84, 16.03], [-0.02, 10.69, 17.5], [-2.73, 6.73, 17.42], [-5.48, 5.93, 18.7], [-2.78, 3.85, 18.69], [-1.38, 1.08, 18.72], [1.37, 8.71, 18.73], [-2.8, 6.37, 20.1], [-0.15, 10.61, 20.19], [0.49, 3.57, 30.76], [-7.26, 11.95, 29.75], [-8.63, 10.01, 28.37], [1.85, 5.49, 27.52], [-8.61, 9.88, 24.88], [1.77, 5.52, 24.41], [0.28, 3.69, 22.77], [0.07, 7.02, 21.86], [3.23, 7.44, 30.76], [-10.0, 8.08, 29.75], [-5.9, 13.88, 28.37], [-0.88, 1.62, 27.52], [-5.75, 13.81, 24.79], [-0.9, 1.62, 24.33], [3.19, 7.39, 22.83], [-2.75, 2.69, 21.87], [-3.16, 6.15, 30.76], [0.04, 6.79, 29.75], [-1.34, 4.85, 28.37], [-1.79, 8.07, 27.52], [-1.34, 4.85, 25.14], [-1.78, 8.09, 24.34], [-2.95, 6.02, 22.77], [-3.26, 9.06, 21.68], [-0.42, 10.02, 30.76], [-2.7, 2.92, 29.75], [1.4, 8.72, 28.37], [-4.53, 4.2, 27.52], [1.4, 8.72, 25.19], [-4.45, 4.18, 24.41], [-0.39, 10.06, 22.83], [-5.89, 5.45, 22.05], [-6.81, 8.73, 30.76], [-3.61, 9.37, 29.75], [-4.98, 7.43, 28.37], [-5.44, 10.65, 27.52], [-5.01, 7.56, 24.89], [-5.41, 10.59, 23.32], [-6.82, 8.71, 21.76], [-7.73, 11.99, 22.05], [-4.07, 12.6, 30.76], [-6.35, 5.5, 29.75], [-2.25, 11.3, 28.37], [-8.18, 6.78, 27.52], [-2.41, 11.37, 24.79], [-8.24, 6.82, 23.3], [-4.09, 12.58, 21.75], [-10.37, 8.38, 21.68]], "largest_force_eV_per_A": 0.026}, "notes_on_the_results": {"warnings": ["Alone, the slab of NdPt₂ has rearranged, moving an atom of Nd by 1.6 Å. Its bare levels are that slab's, and the work is measured against it."]}, "run_times": ["structure search with the learned potential PET-MAD and D3 (138 atoms): 241 s on 16 vCPUs (Intel Xeon).", "r²SCAN+rVV10 relaxation of a slab in our DFT code, 6 runs (90 to 138 atoms): 180 to 721 s each on 16 vCPUs (AMD EPYC).", "r²SCAN+rVV10 single point of a slab in our DFT code, 3 runs (138 atoms): 216 to 318 s each on 60 vCPUs (AMD EPYC, Intel Xeon).", "r²SCAN+rVV10 single point of a slab in our DFT code, 3 runs (90 atoms): 186 to 331 s each on 16 vCPUs (AMD EPYC).", "r²SCAN+rVV10 relaxation of a slab in our DFT code (48 atoms): 223 s on 16 vCPUs (AMD EPYC).", "r²SCAN+rVV10 single point of a slab in our DFT code (48 atoms): 376 s on 16 vCPUs (AMD EPYC)."]}